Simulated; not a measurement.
{"formula": "MoRh3Ga2", "space_group": "P4/mmm", "property": "relaxed structure and formation energy", "method": {"name": "r²SCAN", "program": "dft", "known_error": "On alloys and other crystals with few anions or none in our tests, it missed measured formation enthalpies by 0.05 eV per atom and volumes by 1.5% on average. Its competing phases and elements may have used any of our builds. Put on one zero, their energies agreed within 0.13 meV per atom in nine of ten, but about one magnetic run in fifty ended in another state."}, "notes": ["A learned potential took the relaxation's first steps, and DFT finished it. No distortion of lower symmetry was looked for, except any that an order of spins or orbitals brings, so the crystal may be unstable against one.", "The hull is built from a list of measured and predicted phases of these elements, in the same method. Most of those were relaxed by a learned potential and then loosely by DFT, which in a few left the potential's cell as it was.", "In our tests the cohesive energies of 22 transition metals missed by 0.4 eV per atom on average, and a compound carries its elements' errors in proportion.", "The states at the Fermi level are averaged over about 0.1 eV.", "A label such as Rh1 counts that element's sites, in the structure's order.", "The formation energy is relative to bcc Mo, fcc Rh and α-Ga.", "Our list of phases has no other structure of this formula, so none was compared."], "values": {"formation_energy_eV_per_atom": -0.533, "energy_above_hull_meV_per_atom": 16, "cohesive_energy_eV_per_atom": 5.14, "band_gap_eV": 0.0, "states_at_fermi_level_per_eV_per_atom": 0.48, "unenhanced_sommerfeld_coefficient_mJ_per_K2_per_mol_of_atoms": 1.13, "density_g_per_cm3": 10.89, "volume_Å3_per_atom": 13.82, "magnetic_order": "none", "dimensions_of_bonding": 3, "is_polar": false, "nearest_neighbours_Å": {"Rh–Ga": 2.58, "Mo–Rh": 2.75}, "neighbours": {"Mo": "8 Rh at 2.75 Å and 4 Mo at 2.86 Å [cuboctahedron]", "Rh1": "8 Ga at 2.58 Å and 4 Rh at 2.86 Å", "Rh2": "4 Ga at 2.58 Å, 4 Mo at 2.75 Å and 4 Rh at 2.86 Å", "Ga": "8 Rh at 2.58 Å and 4 Ga at 2.86 Å"}, "shortest_distances_of_other_pairs_Å": {"Mo–Ga": 3.46}, "lowest_mixture_of_other_formulas": [{"formula": "RhGa", "space_group": "Pm-3m", "share_of_atoms": 0.667, "formation_energy_eV_per_atom": -0.727, "structure_is_from": "the Materials Project"}, {"formula": "MoRh2", "space_group": "Pnma", "share_of_atoms": 0.25, "formation_energy_eV_per_atom": -0.256, "structure_is_from": "Alexandria"}, {"formula": "Mo", "share_of_atoms": 0.083}], "energy_above_that_mixture_meV_per_atom": 16}, "structure": {"cell": {"a": 2.861, "c": 10.131}, "sites": [["Mo", "1a", 0, 0, 0], ["Rh", "1d", 0.5, 0.5, 0.5], ["Rh", "2h", 0.5, 0.5, 0.1836], ["Ga", "2g", 0, 0, 0.3412]], "relaxed_in": "r²SCAN", "before_relaxation": {"source": "a calculated one from the Alexandria database", "space_group": "P4/mmm", "cell": {"a": 2.874, "c": 10.359}, "sites": [["Mo", "1a", 0, 0, 0], ["Rh", "1d", 0.5, 0.5, 0.5], ["Rh", "2h", 0.5, 0.5, 0.1797], ["Ga", "2g", 0, 0, 0.3406]]}}, "notes_on_the_results": {"notes": ["No lower state came from starting with parallel or opposed spins. The first, coarse run had moments, which died in the relaxation."]}, "run_times": {"relaxation_and_ground_state": ["The learned potential PET-MAD, first guess at the structure, which DFT may not use (6 atoms): 17 s on 4 vCPUs (AMD EPYC).", "r²SCAN single point, 11 runs: from 6 s (6 atoms, 400 k-points, light settings) to 28 s (12 atoms, 200 k-points, spin-polarised, light settings) on 4 vCPUs (AMD EPYC), summing to 2.5 min.", "r²SCAN relaxation, 3 runs (6 atoms): from 7 s (1,014 k-points, 4 steps) to 11 s (486 k-points, spin-polarised, 6 steps) on 16 vCPUs (AMD EPYC), summing to 28 s.", "r²SCAN single point with band energies (6 atoms, 512 k-points, bands at 256 k-points): 12 s on 4 vCPUs (AMD EPYC).", "Together these used 19 vCPU-minutes."]}}